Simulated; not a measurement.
{"material": "Hf₂Ga₃ on ZnO(0001)", "family": "contacts to zinc oxide and gallium oxide", "design": {"semiconductor": "ZnO", "face": "(0001)", "contact": "Hf2Ga3"}, "name": "Hf₂Ga₃ on ZnO(0001)", "semiconductor": "ZnO", "semiconductor_face": "(0001)", "contact": "Hf2Ga3", "contact_structure": "relaxed from COD 1522706", "contact_space_group": "Fdd2", "spin": "none, so any magnetic order is left out", "terminating_element": null, "segregated_element": null, "method": "Periodic cells of alternating semiconductor and contact, each with two interfaces and its own orientation of the contact, which takes the strain. The learned potential PET-MAD chose each cell's endings and arrangement. Our DFT code then relaxed all but the semiconductor's middle in r²SCAN (PAW, 480 eV). A barrier joins r²SCAN's Fermi level to the bulk's HSE06 band edges through the electrostatic potential in that middle, with spin–orbit coupling in the valence edge. It is the named face's, and the interface energy is the mean of that face's and the opposite one's. The interface energy is against the bulk semiconductor and the strained contact, whose strain energy is the learned potential's, at the chemical potentials given, which are in the middle of any range that is left free, and against the pure element for any added atoms. That with no reservoir has each cell at the potentials that favour it least, of those that the two crystals allow. A relaxation has settled once its forces are under 0.12 eV/Å and the next step promises under 0.03 eV, or once they are under 0.35 eV/Å and two steps have gained under 0.03 eV.", "check_against_measurements": {"summary": "This method failed its comparison with measurements on such contacts. Against published electron barriers of 28 contacts on ZnO and β-Ga₂O₃, it was 0.57 eV off (root mean square), and 0.28 eV too low on average. The difference between two contacts was 0.75 eV off, which is worse than the 0.25 eV of predicting none, as it makes barriers vary with the metal far more than measured ones do. Compounds and interface energies are unchecked. That comparison came before the search was made to favour stoichiometric faces, and a rerun of most of its cases was still worse than predicting none. The calculated gaps of ZnO and β-Ga₂O₃ are only 2.50 and 4.19 eV, against a measured 3.35 (as quoted in Allen's thesis, University of Canterbury, 2008) and 4.88 (as quoted by Mock et al., Physical Review B 96, 245205, 2017), so hole barriers are probably too low. So these values are this method's, and aren't known to be a real contact's.", "properties": {}}, "notes": ["on this polar face the barrier is rough, as the potential's slope in the semiconductor's middle is followed in a straight line to the face", "every interface is clean and at 0 K; the search lets the outer 3 to 4 Å of each crystal mix, which for a reactive metal can take up most or all of the contact, as that may be only 11 Å thick", "the search is short and can miss the lowest arrangement, and the barriers have no image lowering or band bending", "the k-mesh is shifted to leave out the zone's centre, so states at a band's very edge aren't sampled; a negative barrier means that the Fermi level lies in the band, and its size is rough", "VASP supplied the band edges' small steps from the k-mesh to the true extrema, and the spin–orbit shift", "in choosing the cells, any more or less O than a stoichiometric face has was priced at whichever end of the semiconductor's range of chemical potentials favours it least", "the search could add or remove outer atoms, so the element that meets the contact needn't be the one that usually ends this face"], "caution": "Some of these results are doubtful; see the notes after them.", "electron_barrier_eV": 0.04, "hole_barrier_eV": 2.46, "hse06_band_gap_eV": 2.5, "interface_energy_J_per_m2": -3.25, "interface_energy_with_no_reservoir_J_per_m2": -0.78, "values_are": "means over the cells", "cells_without_a_result": 0, "barrier_standard_error_eV": 0.27, "barrier_standard_error_is": "from the 0.27 eV by which such a contact's cells usually scatter", "chemical_potentials_against_the_elements_eV": {"Zn": -1.64, "O": -1.64, "Hf": -0.7, "Ga": -0.47}, "cells": [{"contact_face": "(010)", "contact_strains_percent": [3.8, 3.0], "area_angstrom2": 27.3, "formula": "Ga12Hf13O30Zn27", "electron_barrier_eV": 0.04, "hole_barrier_eV": 2.46, "interface_energy_J_per_m2": -3.25, "rough_electron_barrier_at_the_opposite_face_eV": -0.55, "depth_of_the_deepest_atom_whose_bonding_differs_from_the_bulks_angstrom": 5.1, "k_mesh": [6, 6, 1], "largest_force_eV_per_angstrom": 0.188, "relaxation_settled": true, "thickest_mixed_layer_angstrom": 1.8, "contact_atoms": 25, "contact_atoms_over_3.6_angstrom_from_the_semiconductors": 12, "structure_from_the_learned_potential": {"lattice_angstrom": [[0.0, 5.61, 0.0], [-4.858, -2.805, 0.0], [3.446, 2.003, 42.948]], "species": ["Ga", "Ga", "Hf", "O", "Hf", "Hf", "O", "O", "Zn", "Zn", "Zn", "O", "O", "O", "Zn", "Zn", "Zn", "O", "O", "O", "Zn", "Zn", "Zn", "O", "O", "O", "Zn", "Zn", "Zn", "O", "O", "O", "Zn", "Zn", "Zn", "O", "O", "O", "Zn", "Zn", "Zn", "O", "O", "O", "Zn", "Zn", "Zn", "Zn", "Zn", "Zn", "O", "O", "O", "Zn", "Zn", "Zn", "O", "O", "O", "Hf", "Hf", "O", "O", "O", "Hf", "Ga", "Hf", "Ga", "Ga", "Hf", "Ga", "Hf", "Ga", "Ga", "Hf", "Ga", "Hf", "Ga", "Ga", "Hf", "Ga", "Hf"], "cartesian_positions_angstrom": [[-0.131, 1.092, -15.247], [-2.509, 2.416, -15.048], [-0.056, 3.82, -14.012], [-3.461, 0.137, -12.71], [-3.226, 3.754, -12.571], [-1.624, 0.96, -12.54], [-1.334, 2.979, -12.54], [-0.003, 5.343, -12.562], [-2.865, 2.046, -10.101], [-2.013, -0.696, -10.094], [-4.819, -1.356, -10.086], [-1.628, -0.929, -8.164], [-3.227, 1.875, -8.159], [0.005, 1.86, -8.148], [-1.598, 2.817, -7.502], [0.001, 5.584, -7.502], [-3.254, 0.011, -7.494], [-3.241, 0.003, -5.542], [-0.0, -0.003, -5.547], [-1.617, 2.808, -5.548], [-0.001, 1.866, -4.894], [-1.621, 4.676, -4.893], [-3.236, 1.873, -4.893], [0.0, 1.87, -2.929], [-1.619, 4.675, -2.929], [-3.239, 1.87, -2.929], [-3.239, 0.0, -2.296], [0.0, 0.0, -2.296], [-1.619, 2.805, -2.296], [-3.239, 0.0, -0.316], [0.0, 0.0, -0.316], [-1.619, 2.805, -0.316], [0.0, 1.87, 0.316], [-1.619, 4.675, 0.316], [-3.239, 1.87, 0.316], [0.0, 1.87, 2.296], [-1.619, 4.675, 2.296], [-3.239, 1.87, 2.296], [-3.239, 0.0, 2.929], [0.0, 0.0, 2.929], [-1.619, 2.805, 2.929], [-3.235, 0.016, 4.925], [0.02, -0.011, 4.951], [-1.653, 2.795, 4.932], [-0.01, 1.889, 5.477], [-1.628, 4.666, 5.5], [-3.223, 1.85, 5.64], [-3.235, 0.28, 7.87], [-1.779, 2.774, 7.969], [-4.603, 2.744, 7.676], [-1.575, 4.731, 7.539], [-0.005, 1.901, 7.508], [-3.361, 0.255, 9.823], [-0.282, -2.457, 10.7], [-2.496, -1.168, 10.822], [-2.549, 1.884, 10.615], [0.647, -0.987, 11.805], [0.651, 1.948, 12.261], [-1.89, 0.447, 12.225], [-0.115, 0.331, 13.146], [-3.473, 0.602, 13.497], [-0.548, -1.588, 14.056], [-3.102, -3.05, 14.06], [-0.732, 1.164, 14.942], [-1.657, 3.018, 15.382], [-3.151, -0.283, 16.115], [-0.271, 0.351, 16.846], [-2.702, 1.717, 17.731], [-0.159, 3.113, 17.89], [-2.605, -1.16, 18.724], [-0.902, 0.994, 19.5], [0.864, 4.514, 20.212], [-1.567, 3.161, 21.029], [0.887, 1.756, 21.28], [-1.54, 0.328, 22.158], [-3.311, -3.192, 22.837], [-0.183, 3.113, 23.524], [-2.586, -1.048, 24.415], [-0.174, 0.358, 24.684], [-2.613, 1.729, 25.441], [-0.782, -1.919, 26.196], [1.015, 1.576, 27.001]]}, "structure_relaxed_in_r2scan": {"lattice_angstrom": [[0.0, 5.61, 0.0], [-4.858, -2.805, 0.0], [3.447, 2.022, 42.959]], "species": ["Ga", "Ga", "Hf", "O", "Hf", "Hf", "O", "O", "Zn", "Zn", "Zn", "O", "O", "O", "Zn", "Zn", "Zn", "O", "O", "O", "Zn", "Zn", "Zn", "O", "O", "O", "Zn", "Zn", "Zn", "O", "O", "O", "Zn", "Zn", "Zn", "O", "O", "O", "Zn", "Zn", "Zn", "O", "O", "O", "Zn", "Zn", "Zn", "Zn", "Zn", "Zn", "O", "O", "O", "Zn", "Zn", "Zn", "O", "O", "O", "Hf", "Hf", "O", "O", "O", "Hf", "Ga", "Hf", "Ga", "Ga", "Hf", "Ga", "Hf", "Ga", "Ga", "Hf", "Ga", "Hf", "Ga", "Ga", "Hf", "Ga", "Hf"], "cartesian_positions_angstrom": [[-0.223, 1.075, -15.204], [-2.561, 2.51, -15.022], [0.0, 3.81, -13.982], [-3.361, 0.061, -12.877], [-3.252, 3.687, -12.486], [-1.599, 1.005, -12.519], [-1.31, 3.045, -12.538], [-0.06, 5.296, -12.529], [-2.9, 2.031, -10.094], [-2.038, -0.732, -10.094], [-4.844, -1.289, -10.092], [-1.623, -0.923, -8.178], [-3.223, 1.876, -8.169], [0.009, 1.868, -8.164], [-1.599, 2.823, -7.511], [0.004, 5.596, -7.512], [-3.244, 0.012, -7.494], [-3.237, 0.005, -5.543], [0.003, 0.0, -5.554], [-1.614, 2.81, -5.553], [0.001, 1.869, -4.896], [-1.616, 4.678, -4.895], [-3.234, 1.877, -4.896], [0.0, 1.87, -2.929], [-1.619, 4.675, -2.929], [-3.239, 1.87, -2.929], [-3.239, 0.0, -2.296], [0.0, 0.0, -2.296], [-1.619, 2.805, -2.296], [-3.239, 0.0, -0.316], [0.0, 0.0, -0.316], [-1.619, 2.805, -0.316], [0.0, 1.87, 0.316], [-1.619, 4.675, 0.316], [-3.239, 1.87, 0.316], [0.0, 1.87, 2.296], [-1.619, 4.675, 2.296], [-3.239, 1.87, 2.296], [-3.239, 0.0, 2.929], [0.0, 0.0, 2.929], [-1.619, 2.805, 2.929], [-3.228, 0.019, 4.908], [0.061, -0.011, 4.922], [-1.624, 2.818, 4.908], [0.007, 1.864, 5.5], [-1.585, 4.708, 5.504], [-3.215, 1.858, 5.677], [-3.283, 0.315, 7.835], [-1.934, 2.784, 7.714], [-4.943, 3.001, 8.327], [-1.642, 4.746, 7.506], [-0.088, 2.019, 7.487], [-3.322, 0.293, 9.804], [-0.254, -2.58, 10.693], [-2.085, -0.985, 10.492], [-3.356, 2.324, 10.1], [0.739, -0.969, 11.892], [0.33, 2.046, 12.382], [-1.836, 0.046, 12.356], [-0.078, 0.308, 13.231], [-3.422, 0.583, 13.394], [-0.394, -1.502, 14.358], [-2.989, -3.051, 14.06], [-0.638, 1.189, 15.039], [-1.609, 2.984, 15.402], [-3.08, -0.257, 16.149], [-0.174, 0.312, 16.878], [-2.627, 1.708, 17.767], [-0.095, 3.098, 17.933], [-2.546, -1.156, 18.776], [-0.814, 0.99, 19.516], [0.924, 4.481, 20.229], [-1.508, 3.118, 21.049], [0.944, 1.73, 21.352], [-1.474, 0.297, 22.15], [-3.277, -3.25, 22.85], [-0.185, 3.097, 23.58], [-2.583, -1.075, 24.377], [-0.173, 0.325, 24.688], [-2.642, 1.702, 25.469], [-0.872, -1.886, 26.242], [0.957, 1.644, 26.91]]}}], "notes_on_the_results": {"notes": ["in cell 1 one or more of the contact's atoms have at least four O neighbours, as in their oxide, which the mixed layer's thickness can miss; the barrier is that of this reacted interface", "in cell 1 the two interfaces together hold much more O than the semiconductor's formula gives, as the search could add and remove atoms; a real contact with less O to draw on could have another barrier", "at electron barriers under 0.37 eV the Fermi level is inside r²SCAN's own conduction band, whose electrons may hold the barrier up", "in its cell the two crystals have mixed, so the interface isn't abrupt: the barrier there is that of the mixed layer found, and not of the contact's own crystal and face, and the interface energy includes the heat of that reaction, as far as this thin cell and short search let it go", "the search could add or remove atoms at the chemical potentials given, as if from a reservoir, and the interface energy includes what that gained; had the two crystals been their only source, with pure elements left over, the same cells would give −0.78 J/m², or less if those elements reacted in turn"]}, "run_times": ["structure search with the learned potential PET-MAD (82 atoms): 799 s on 16 vCPUs (AMD EPYC).", "r²SCAN relaxation in our DFT code (82 atoms): 342 s on 16 vCPUs (AMD EPYC).", "r²SCAN single point in our DFT code (82 atoms): 266 s on 16 vCPUs (AMD EPYC)."]}